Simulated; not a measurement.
{"property": "core-level binding energies and their shifts (XPS)", "surface": "bare Cu(111)", "species": "H2 (hydrogen), after a reaction on the surface. It is split into 2 × H (bonded to the surface's Cu). Within the adsorbate 1 H–H bond opened.", "series": ["Core levels of the products of the adsorption of light diatomic gases on bare Cu(111), changing the molecule", "Core levels of the products of the adsorption of H2 on the close-packed faces of bare metals, changing the metal", "Core levels of the products of the adsorption of H2 on the metals, nitrides and oxides that meet in selective deposition, changing the surface"], "slab": "The slab was cut from the bulk crystal, with 4 atomic layers. The lowest 2 are held at the bulk's places. Here its cell has 64 Cu and 2 H in all, on 0.88 nm², which makes 1.14 of the added species per nm².", "definition": "A binding energy is the energy that takes one electron out of that atom's core shell, with the other electrons relaxed and the nuclei held, as in the main line of an X-ray photoelectron spectrum (XPS). It counts from the Fermi level. For a shift from a gas, the clean face's work function is added. A shift is this line less the other, so that a positive one is a higher binding energy. Its initial-state part is the change in the depth of the shell's Kohn–Sham level without a hole, and its final-state part is the rest, which is negative where the hole is better screened. Satellites, multiplets and vibrations are left out.", "method": "Plane-wave PAW DFT in VASP 6.6.1, in r²SCAN, RPBE and PBEsol, all on that one structure, with a cutoff of 450 eV, real-space projectors, Gaussian smearing of 0.15 eV, a shifted 4×4 mesh, and the Coulomb kernel cut off across the vacuum. The PAW files are Cu and H. Each energy is the difference of two self-consistent total energies, with and without the hole (ΔSCF). The hole is spherical and has no spin, and the rest of the core is frozen. The runs have no spin. The electron goes to the Fermi level. Our own classical correction, for a charge and its mirror image with the calculated dipole, takes out the repulsion of the hole's periodic images. Charges are Bader's, from critic2, and count the hole's own. They're only a rough guide to a shift, since a hole makes its atom's basin swell, and the border between two atoms of one element moves easily. So a species' gain of Bader electrons overstates what the hole draws from the slab, most of all where its atom is bonded to the surface. A bond here is a distance within about 0.4 Å of the sum of two covalent radii.", "scale": "The calculation gives only differences, so each functional is made to match one measured line of each element, which no shift depends on: Cu 2p3/2 at 932.7 eV from the Fermi level in copper (as given by the X-Ray Data Booklet).", "known_errors": "Our lab check was on faces of metals, clean and with atoms or small molecules. r²SCAN missed 19 measured shifts of the substrate's own top atoms by 0.07 eV on average, or 20% of their mean size (RPBE by 0.06 eV and PBEsol by 0.06 eV), and by 0.1 at most, and had the right sign in 15 of the 15 of 0.2 eV or more. It missed 34 binding energies by 0.20 eV on average, or 0.05% (RPBE by 0.26 eV and PBEsol by 0.27 eV), and by 0.7 at most. In a change of those from one species or surface to another it missed by 0.29 eV, or 23% of the changes' mean size. That met our own marks. On the molecules by which we chose the PAW files, r²SCAN's shifts differed on average from those of all-electron PySCF, whose whole core relaxes, by 0.09 eV for Cu (16%; 3 molecules; 0.10 eV in the final-state part alone). In tests on Al, Cu or Ru, a line moved by 0.02 eV on average and 0.07 at most with the holes twice as far apart, at the same coverage (6 holes, in PBEsol); by 0.01 eV on average and 0.02 at most with a finer k-mesh (6 holes, in PBEsol); by 0.04 eV on average and 0.14 at most with a cutoff of 600 eV and exact projectors (6 holes, in r²SCAN). At the top of a tall species the holes' distance moved one by 0.11 eV. No thicker slab of a metal was tested. No shift of a surface species from a free molecule was checked against measurements, and such a one also has the error of the face's vacuum level. The lines are for this coverage, and include the field of the species in the other cells. In three PBEsol tests outside metals, a quarter of the coverage moved a line by 0.14 to 0.37 eV, or 14 to 27% of the species' change to the vacuum level. A line also depends on its structure: bonds 0.02 Å shorter moved one molecule's Hf 4f by 0.22 eV.", "substrate": {"about": "Its own lines are of a hole in a supercell of 64 atoms of the bulk crystal, at the slab's calculated lattice. The scales' crystals have lattices of their own, so even a pure metal's line can differ a little from the one that sets its scale.", "binding_energy_eV": {"Cu 2p3/2": {"r²SCAN": 932.8, "RPBE": 932.81, "PBEsol": 932.81}}, "clean_face's_work_function_eV": {"r²SCAN": 4.85, "RPBE": 4.61, "PBEsol": 4.92}, "work_function_with_the_species_in_r²SCAN_eV": 4.82}, "lines": [{"line": "Cu 2p3/2", "atom": "Cu1", "which_is": "surface Cu bonded to 2 H and 9 Cu", "atoms_like_it_with_itself": 2, "bond_lengths_ang": {"H": [1.8, 1.83], "Cu": "2.45 to 2.60"}, "height_over_the_clean_face's_outermost_heavy_atom_ang": 0.1, "binding_energy_eV": {"r²SCAN": 932.73, "RPBE": 932.75, "PBEsol": 932.77}, "shifts": [{"from": "the substrate's own line", "eV": {"r²SCAN": -0.07, "RPBE": -0.06, "PBEsol": -0.04}, "initial-state_part_in_r²SCAN_eV": -0.09, "final-state_part_in_r²SCAN_eV": 0.02}], "in_r²SCAN": {"bader_charge_without_and_with_the_hole_e": [0.15, 0.64], "correction_for_the_hole's_images_already_included_eV": 0.0}}, {"line": "Cu 2p3/2", "atom": "Cu2", "which_is": "surface Cu bonded to H and 9 Cu", "atoms_like_it_with_itself": 2, "bond_lengths_ang": {"H": [1.6], "Cu": "2.46 to 2.57"}, "height_over_the_clean_face's_outermost_heavy_atom_ang": 0.0, "binding_energy_eV": {"r²SCAN": 932.86, "RPBE": 932.88, "PBEsol": 932.89}, "shifts": [{"from": "the substrate's own line", "eV": {"r²SCAN": 0.06, "RPBE": 0.07, "PBEsol": 0.08}, "initial-state_part_in_r²SCAN_eV": 0.08, "final-state_part_in_r²SCAN_eV": -0.02}], "in_r²SCAN": {"bader_charge_without_and_with_the_hole_e": [0.06, 0.54], "correction_for_the_hole's_images_already_included_eV": 0.0}}], "agreement_of_the_functionals": {"shifts_whose_sign_they_agree_on": 0, "shifts_whose_sign_they_disagree_on": 0, "other_shifts_within_0.1_eV_of_zero_in_one_or_more": 2, "their_mean_span": "0.02 eV, where the shifts are nearly zero"}, "clean_face's_top_atoms'_binding_energies_in_r²SCAN_eV": ["Cu bonded to 9 Cu, 0.0 Å deep: 932.48", "Cu bonded to 12 Cu, 2.0 Å deep: 932.77"], "structure": {"about": "In Å, with z along the outward normal. The atoms with lines are numbered, and the rest of the species and the slab's nearest atoms follow.", "cell_ang": [[10.07, 0.0, 0.0], [-5.035, 8.721, 0.0], [0.0, 0.0, 18.0]], "atoms": ["Cu1 0.00 0.00 0.00", "Cu2 1.33 2.19 -0.14", "H 0.26 1.55 0.87", "H -1.49 0.58 0.88", "Cu -1.24 2.12 0.01", "Cu 2.54 2.88 -2.17", "Cu 3.81 2.16 -0.15", "Cu 2.55 4.35 -0.15", "Cu 0.01 2.86 -2.16", "Cu 1.27 0.69 -2.16", "Cu 0.01 4.33 -0.14", "Cu 2.53 -0.03 -0.14", "Cu -1.24 -2.21 -0.14", "Cu 1.27 -2.20 -0.13", "Cu -2.55 -0.07 -0.14", "Cu 0.02 -1.46 -2.13", "Cu -1.23 0.69 -2.18", "Cu 1.28 5.04 -2.17", "Cu 3.79 0.70 -2.17"]}, "run_times": ["the ground state of a slab in VASP, in PBEsol and then RPBE and then r²SCAN (66 atoms): 1,364 s on 16 vCPUs (Intel Xeon).", "a core hole of a slab in VASP, in PBEsol and then RPBE and then r²SCAN, 2 runs (66 atoms): 1,019 to 1,259 s each on 16 vCPUs (AMD EPYC, Intel Xeon)."]}